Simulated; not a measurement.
{"formula": "Tl2HgZrCl6", "space_group": "R3", "property": "relaxed structure and formation energy", "method": {"name": "r²SCAN+rVV10", "program": "our DFT code"}, "notes": ["The values with spin–orbit coupling rest on a further run, with no atom moved. All the others leave it out. In our tests on six compounds, our DFT code and VASP differed by 0.01 eV per atom on average in the coupling's effect on the formation energy.", "The hull is built from a list of measured and predicted phases of these elements, in the same method. Most of those were relaxed by a learned potential and then loosely by DFT, which in a few left the potential's cell as it was.", "In our tests the cohesive energies of 22 transition metals missed by 0.4 eV per atom on average, and a compound carries its elements' errors in proportion.", "Without spin–orbit coupling, which lowers free atoms of Tl, Pb, Bi and Po, the cohesive energy is too high.", "A label such as Tl1 counts that element's sites, in the structure's order.", "Our list of phases has no other structure of this formula, so none was compared.", "The gap of a halide in r²SCAN+rVV10 is typically 25 to 35% too narrow, by our tests."], "caution": "Some of these results are doubtful; see the notes after them.", "values": {"formation_energy_eV_per_atom": -1.54, "energy_above_hull_meV_per_atom": 101, "cohesive_energy_eV_per_atom": 3.47, "band_gap_eV": 3.24, "gap_is_direct": true, "least_direct_gap_eV": 3.24, "density_g_per_cm3": 4.59, "volume_Å3_per_atom": 33.07, "magnetic_order": "none", "formation_energy_with_spin_orbit_eV_per_atom": -1.494, "band_gap_with_spin_orbit_eV": 3.18, "least_direct_gap_with_spin_orbit_eV": 3.19, "dimensions_of_bonding": 3, "is_polar": true, "nearest_neighbours_Å": {"Zr–Cl": 2.47, "Tl–Cl": 3.14, "Tl–Hg": 3.45}, "neighbours": {"Tl1": "6 Cl (3 at 3.18 and 3 at 3.23 Å) and 1 Hg at 3.45 Å", "Tl2": "6 Cl (3 at 3.14 and 3 at 3.18 Å)", "Hg": "1 Tl at 3.45 Å", "Zr": "6 Cl (3 at 2.47 and 3 at 2.48 Å) [ZrCl₆ octahedron]", "Cl1": "1 Zr at 2.48 Å and 2 Tl at 3.18 Å", "Cl2": "1 Zr at 2.47 Å and 2 Tl at 3.14 and 3.23 Å"}, "shortest_distances_of_other_pairs_Å": {"Tl–Zr": 3.9}, "lowest_mixture_of_other_formulas": [{"formula": "Tl2ZrCl6", "space_group": "P2_1/c", "share_of_atoms": 0.9, "formation_energy_eV_per_atom": -1.823, "structure_is_from": "Alexandria"}, {"formula": "Hg", "share_of_atoms": 0.1}], "energy_above_that_mixture_meV_per_atom": 101}, "structure": {"cell": {"a": 7.071, "c": 22.915}, "sites": [["Tl", "3a", 0, 0, 0], ["Tl", "3a", 0, 0, 0.4566], ["Hg", "3a", 0, 0, 0.1506], ["Zr", "3a", 0, 0, 0.6269], ["Cl", "9b", 0.1086, 0.7855, 0.564], ["Cl", "9b", 0.1218, 0.3433, 0.356]], "relaxed_in": "r²SCAN+rVV10", "before_relaxation": {"source": "a calculated one from the Alexandria database", "space_group": "R3", "cell": {"a": 7.814, "c": 21.583}, "sites": [["Tl", "3a", 0, 0, 0], ["Tl", "3a", 0, 0, 0.4712], ["Hg", "3a", 0, 0, 0.1651], ["Zr", "3a", 0, 0, 0.6592], ["Cl", "9b", 0.0385, 0.7639, 0.5897], ["Cl", "9b", 0.0845, 0.3918, 0.3908]]}}, "notes_on_the_results": {"notes": ["DFT reaches this structure both by itself and after a learned potential has taken the relaxation's first steps. No distortion of lower symmetry was looked for, except any that an order of spins or orbitals brings, so the crystal may be unstable against one.", "The crystal's relaxation moved far from the starting structure.", "Through its 6 Cl, Tl1 shares edges with 3 Zr, and corners with 6 Tl (Tl–Cl–Tl 102 to 166°). Through its 6 Cl, Tl2 shares a face with 1 Zr, and corners with 6 Tl (Tl–Cl–Tl 102 to 166°) and 3 Zr. Through its 6 Cl, Zr shares a face with 1 Tl, edges with 3 Tl, and corners with 3 Tl. That count leaves out Hg.", "The formation energy is relative to hcp Tl, solid Hg, ω-Zr (lower in r²SCAN+rVV10 than its usual form) and Cl₂ molecules.", "No moments survive from a start with parallel spins.", "The band gap is direct, at a point near k = (0, 0, 0.64). The conduction bands are as low at Γ, to within 0.01 eV. Here k is in the reciprocal axes of the conventional cell."], "on_the_method": {"known_error": "On compounds with a large volume per atom in our tests, it missed measured formation enthalpies by 0.06 eV per atom and volumes by 1.7% on average. Its competing phases and elements may have used any of our builds. Put on one zero, their energies agreed within 0.13 meV per atom in nine of ten, but about one magnetic run in fifty ended in another state."}}, "run_times": {"relaxation_and_ground_state": ["The learned potential PET-MAD, first guess at the structure, which DFT may not use (10 atoms): 14 s on 4 vCPUs (AMD EPYC).", "Our DFT code, r²SCAN+rVV10 single point, 3 runs (10 atoms): from 13 s (25 k-points) to 28 s (3×3×3 k-mesh, spin-polarised) on 4 vCPUs (Intel Xeon), summing to 64 s.", "Our DFT code, r²SCAN+rVV10 relaxation, 3 runs (10 atoms): from 10 s (25 k-points, 2 steps) to 29 s (16 k-points, 9 steps) on 4 vCPUs, summing to 68 s.", "Our DFT code, r²SCAN+rVV10 relaxation (10 atoms, 128 k-points, 2 steps): 10 s on 16 vCPUs (Intel Xeon).", "Our DFT code, r²SCAN+rVV10 single point with band energies (10 atoms, 32 k-points, bands at 51 k-points): 15 s on 16 vCPUs (Intel Xeon).", "Our DFT code, r²SCAN+rVV10 single point with band energies (10 atoms, 32 k-points, bands at 11 k-points): 13 s on 4 vCPUs (Intel Xeon).", "Our DFT code, r²SCAN+rVV10+SOC single point with band energies (10 atoms, 25 k-points, bands at 9 k-points): 12 s on 16 vCPUs (Intel Xeon).", "Together these used 20 vCPU-minutes."]}}